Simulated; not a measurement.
{"formula": "Cs2Gd7SiCl18", "space_group": "R-3", "property": "electric field gradients and quadrupole couplings", "method": {"name": "r²SCAN+rVV10", "program": "dft", "known_error": "In our tests on 74 crystals, none a known magnet or with a U, 83 quadrupole couplings lay typically 10% from the measured ones, but small ones can be far off, and in four salts with nearly degenerate d orbitals Fe's Mössbauer splittings were mostly 1.6 to 3 times too large."}, "notes": ["The gradients are for atoms at rest. Vzz is the tensor's principal value of largest size. A coupling is the size of eQVzz/h, for the isotope's tabulated quadrupole moment Q (Stone, IAEA, INDC(NDS)-0833, 2021). A site's number counts its element's sites in the structure's order.", "Spin–orbit coupling is left out, which can move the gradients at and beside Gd. In our tests it moved some heavy elements' by next to nothing, and Bi's in Bi₂Se₃ by over half.", "The gradient at Gd1 and Gd2 is less sure than the known error says: in our tests on three metals, Gd's was 0.4 to 1.6 times the measured one.", "The remaining notes are on the crystal's structure and ground state.", "r²SCAN+rVV10 can choose the wrong magnetic order, or give one to a crystal that really has none."], "caution": "The crystal's structure or ground state is in some doubt; see the notes after the results.", "structure": {"cell": {"a": 10.009, "c": 28.062}, "sites": [["Cs", "6c", 0, 0, 0.279], ["Gd", "3a", 0, 0, 0], ["Gd", "18f", 0.0695, 0.2582, 0.5568], ["Si", "3b", 0, 0, 0.5], ["Cl", "18f", 0.0379, 0.2323, 0.1714], ["Cl", "18f", 0.0732, 0.2467, 0.9456], ["Cl", "18f", 0.062, 0.2396, 0.3869]], "relaxed_in": "r²SCAN+rVV10", "starting_structure": "a guess, made by putting other elements into another crystal's structure, and relaxing or resizing it with learned potentials"}, "values": {"sites": {"Cs": {"Vzz_1e21_V_per_m2": -1.02, "asymmetry": 0.25, "isotope": "133Cs", "quadrupole_coupling_size_MHz": 0.084, "highest_NQR_line_MHz": 0.018}, "Gd1": {"Vzz_1e21_V_per_m2": 2.3, "asymmetry": 0.48, "isotope": "155Gd", "quadrupole_coupling_size_MHz": 70.8, "highest_NQR_line_MHz": 36.7}, "Gd2": {"Vzz_1e21_V_per_m2": -6.57, "asymmetry": 0.69, "isotope": "155Gd", "quadrupole_coupling_size_MHz": 202, "highest_NQR_line_MHz": 109}, "Si": {"Vzz_1e21_V_per_m2": 0.55, "asymmetry": 0.25}, "Cl1": {"Vzz_1e21_V_per_m2": -3.9, "asymmetry": 0.27, "isotope": "35Cl", "quadrupole_coupling_size_MHz": 7.71, "highest_NQR_line_MHz": 3.9}, "Cl2": {"Vzz_1e21_V_per_m2": 4.25, "asymmetry": 0.74, "isotope": "35Cl", "quadrupole_coupling_size_MHz": 8.4, "highest_NQR_line_MHz": 4.57}, "Cl3": {"Vzz_1e21_V_per_m2": -3.28, "asymmetry": 0.54, "isotope": "35Cl", "quadrupole_coupling_size_MHz": 6.48, "highest_NQR_line_MHz": 3.39}}}, "ground_state": {"method": "r²SCAN+rVV10", "program": "dft", "energy_above_hull_meV_per_atom": 12, "magnetic_order": "ferrimagnetic", "kind_of_order_is_decided_in_this_method": false}, "notes_on_the_results": {"notes": ["By Löwdin's projections, Cl1's p orbital along the axis of Vzz holds 1.86 electrons, and the two across it 1.78 each on average; Cl2's p orbital along the axis of Vzz holds 1.76 electrons, and the two across it 1.85 each on average; Cl3's p orbital along the axis of Vzz holds 1.85 electrons, and the two across it 1.79 each on average. These counts move charge from anions to cations, so they compare only between sites with like neighbours, and to about 0.03 electron. In our tests an imbalance of under 0.2 electron followed the gradient poorly.", "The gradients are those of the magnetic state, whose order, uneven filling of the orbitals or slight distortion can give a site a gradient or an asymmetry that the structure's symmetry forbids. Where it makes a site's atoms differ, the largest is given. Vzz runs from −3.90 to −3.29 at Cl1, from −3.28 to +2.74 at Cl3 and from −6.57 to +4.03 at Gd2. An NQR line leaves out the hyperfine field of that order, which would split it.", "The remaining notes are on the crystal's structure and ground state.", "The magnetic order is undecided, since the lowest states are too close to rank with confidence.", "In its magnetic order, a distortion strains the crystal by up to 0.3% and shifts atoms by up to 0.05 Å, which is averaged out in the structure that is given.", "In r²SCAN+rVV10, a gap as narrow as this crystal's is often half the real one, or less."]}, "run_times": {"this_property": ["r²SCAN+rVV10 single point with electric field gradients (28 atoms, 128 k-points, spin-polarised): 11 min on 16 vCPUs (Intel Xeon).", "r²SCAN+rVV10 single point (28 atoms, 128 k-points, spin-polarised): 17 min on 16 vCPUs (Intel Xeon).", "Together these used 7.6 vCPU-hours."]}}